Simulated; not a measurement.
{"formula": "NpPuO6Br2", "space_group": "C2/m", "property": "band gap", "method": {"name": "HSE06, without phonons or spin–orbit coupling", "program": "dft", "known_error": "In our tests HSE06 left no gap in two magnets that are measured to have one of about 1 eV or more."}, "notes": ["The calculation keeps the crystal's symmetry, so it could miss a gap that needs orbitals or charges to order, or atoms to pair.", "The remaining notes are on the crystal's structure and ground state.", "A partly filled 5f shell has several states in r²SCAN, and a calculation can end in one that is up to 0.1 eV per atom above the lowest, with another gap and another ranking of the magnetic orders.", "r²SCAN can give a metal moments that are too large, or that the real one lacks, and can choose the wrong order."], "caution": "The crystal's structure or ground state is in some doubt; see the notes after the results.", "structure": {"cell": {"a": 12.077, "b": 5.687, "c": 6.16, "beta": 90.78}, "sites": [["Np", "2a", 0, 0, 0], ["Pu", "2d", 0, 0.5, 0.5], ["Br", "4i", 0.2444, 0, 1.0008], ["O", "4i", 0.3571, 0, 0.506], ["O", "8j", 0.0008, 0.2304, 0.2176]], "relaxed_in": "r²SCAN", "starting_structure": "a calculated one from the Alexandria database"}, "values": {"band_gap_eV": 0.0}, "ground_state": {"method": "r²SCAN", "program": "dft", "energy_above_hull_meV_per_atom": 89, "band_gap_eV": 0.0, "band_gap_with_spin_orbit_eV": 0.0, "magnetic_order": "ferromagnetic", "kind_of_order_is_decided_in_this_method": false}, "notes_on_the_results": {"notes": ["Neither spin has a gap at the Fermi level in HSE06.", "The remaining notes are on the crystal's structure and ground state.", "The ground state's moments on plutonium are the spins alone, without the orbital moments that spin–orbit coupling brings. The real moments on plutonium, and their order, may be quite different, or they may vanish.", "The magnetic order is undecided, since the lowest states are too close to rank with confidence.", "r²SCAN puts the filled 5f levels of neptunium and plutonium too high and the empty ones too low, which can close a gap, and then makes its magnetic order unreliable. Such salts are usually insulators, so the real crystal may well have a gap."]}, "run_times": {"this_property": ["HSE06 single point with band energies, with its SCF unconverged (10 atoms, 90 k-points, bands at 10 k-points, spin-polarised): 62 s on 16 vCPUs (Intel Xeon).", "HSE06 single point with band energies, 2 runs (10 atoms, 90 k-points, bands at 10 k-points, spin-polarised): 7.0 to 11 min each on 16 vCPUs (Intel Xeon).", "PBEsol+U single point, 5 runs (10 atoms, 18 k-points, spin-polarised): 9 to 26 s each on 4 vCPUs, summing to 87 s.", "PBEsol+U search for the lowest filling of the orbitals (10 atoms, 18 k-points, spin-polarised, light settings): 26 s on 4 vCPUs (AMD EPYC).", "Together these used 5.1 vCPU-hours."]}}